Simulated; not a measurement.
{"film": "amorphous In–Zn oxide (In:Zn = 1:1)", "atoms_in_a_cell": {"In": 36, "Zn": 36, "O": 90}, "method": "Plane-wave PAW calculations in our DFT code, on periodic amorphous cells of about 72 metal atoms, which a learned potential quenched and r²SCAN relaxed. The other methods are single points there, and the nuclei are at rest. DD-PBE0 has 1/ε∞ of exact exchange, and HISS is a double range-separated hybrid. DD-RSH-CAM has Thomas and Fermi's range here, counting the d shells, which isn't fitted to ε(q) as the published method's is. In the gaps that share is 0.248 and that range 1.28 Å⁻¹, while for ε∞ DD-PBE0's share is 1.11 over r²SCAN's ε∞ of the cell. The structures are from the one k-point (¼, ¼, ¼), and the levels and masses from a 2×2×2 mesh that includes Γ. Permittivities are by perturbation theory, with the field on a shifted 2×2×2 mesh. The middle of the smooth cutoff is at 540 eV, or 510 in the hybrids and 570 in TASK, and the ageing's trials were at 330.", "film's_making": "The film is modelled by 7 cubic, periodic and stoichiometric cells of 162 atoms, with no surface and no hydrogen of their own. A learned potential cooled each from a melt, at 10 K/ps from 1,900 to 700 K, at no pressure. 5 more of this film's cells were dropped for beginning to crystallise. r²SCAN relaxed the cells to zero pressure, though a cube keeps a shear stress of about 1 GPa, and aged them: it put a vacancy (neutral, and +2) or a proton at each O, or a hydride beside each metal atom, relaxed, undid that and relaxed again, and kept any form that was over 0.04 eV lower with no O–O or metal–metal bond. A wider search can still find lower ones. A sputtered or ALD film isn't made so, and its structure may differ.", "definitions": "The gap is from the highest filled level to the lowest empty one. The former is a localised tail state, so it isn't a Tauc gap. An edge's zero is the electrostatic potential within 0.5 Å of the O nuclei, less the free atom's, as a mean. It depends on the PAW datasets, so only changes between films in one method mean anything. Those aren't band offsets, since the zero moves with O's neighbours, as a core level does. The mass is the mean of three at the conduction band's minimum, with no carriers. The ions' part is harmonic and at fixed strain, and one soft mode can raise it greatly, so a film's is its cells' median. A metal atom is bonded to each O within 2.65 Å for In, 2.4 for Ga and 2.5 for Zn. The number of atoms that a state is spread over is the inverse of the sum of their shares' squares. Bragg strength is the mean of the three largest |⟨exp(ik·r)⟩|², and crystal-like atoms are counted by Steinhardt's q₆, each for the more ordered of the cations and the anions. A cell that passed 0.35 or 25% was dropped.", "known_errors": "In one cell of InGaZnO₄, Γ alone gave gaps within 0.05 eV (1.1%) of this mesh's in r²SCAN, TASK, HSE06, PBE0, DD-RSH-CAM and G₀W₀, and finer meshes raised r²SCAN's ε∞ by 0.4%. G₀W₀'s gap there, at Γ, was 21% wider from HSE06 than from r²SCAN. Before any ageing, eight cells of InGaZnO₄ that were three times as large had mean gaps at Γ 11 ± 4% narrower in r²SCAN and 7 ± 2% in HSE06 than eight of this size (with standard errors). So the gap isn't converged in size, probably since a larger cell holds a deeper tail state. In r²SCAN those cells were 1.3 ± 0.8% denser, and their mean bonds 0.1 to 0.2% longer. For ten cells drawn at random across the films, r²SCAN in VASP (at 600 eV, with its own PAW datasets) gave gaps at Γ 1.2 to 2.7% narrower than our DFT code's, and pressures of 0.8 to 1.1 GPa, which our DFT code's stiffnesses turn into 0.8 to 1.2% more volume. With harder datasets, at 750 eV and Γ alone, one of them had −0.6 GPa.", "lab_check": "Against measured films, r²SCAN's densities of InGaZnO₄, In₂O₃ and Ga₂O₃ were 2.3% off and the peaks of six bond lengths 0.9% (root mean squares), within our bars of 5 and 2%. Ten measured gaps, of eight compositions from In:Ga:Zn 1:0:1 to Ga₂O₃, were compared with the nearest of ours. On average HSE06's were 21% too narrow, which misses our bar of 15%, r²SCAN's 56%, TASK's 25% and those of G₀W₀ on r²SCAN 6%, while HISS's were 8% too wide, DD-PBE0's 9% and DD-RSH-CAM's 34%. A measured gap is an extrapolated onset, which leaves out the tail states that set these. HSE06's changes with composition were off by 18% of the measured changes (0.14 eV), within our bar of 50%. With no bar set, for InGaZnO₄ and Ga₂O₃ the root of DD-PBE0's ε∞ was 3 to 5% under the refractive index at 620 to 980 nm, and that ε∞ with the ions' part was 1 and 10% over the static permittivity. The masses and edges weren't checked.", "cell": 2, "structure_in_r²SCAN": {"cube's_side_Å": 12.7732, "positions_Å": ["In 12.432 0.187 3.901", "In 4.958 9.560 2.246", "In 3.482 6.090 9.748", "In 1.955 10.489 3.385", "In 2.020 4.176 3.783", "In 2.690 0.791 5.525", "In 5.051 2.856 4.346", "In 8.214 10.642 10.417", "In 5.400 5.011 7.364", "In 11.037 10.079 4.758", "In 10.788 8.910 10.775", "In 10.287 3.724 12.644", "In 0.790 7.405 4.976", "In 0.771 7.167 11.387", "In 7.057 7.619 9.525", "In 7.962 1.786 11.382", "In 10.835 0.134 10.818", "In 2.851 8.413 7.624", "In 1.075 10.759 10.028", "In 5.150 3.236 11.147", "In 4.148 9.605 11.008", "In 9.226 9.923 1.117", "In 4.643 6.727 12.650", "In 10.048 3.155 3.695", "In 2.426 4.136 12.695", "In 0.111 3.576 10.371", "In 5.347 1.831 8.209", "In 12.473 2.658 6.275", "In 12.621 7.821 8.154", "In 0.148 11.983 0.650", "In 9.957 7.150 3.777", "In 8.440 11.432 3.476", "In 4.148 6.966 4.574", "In 8.472 0.526 8.535", "In 2.655 1.361 2.118", "In 1.593 5.171 7.210", "Zn 10.530 2.939 8.856", "Zn 9.900 6.941 0.373", "Zn 5.680 1.849 1.189", "Zn 7.013 6.984 2.304", "Zn 3.496 11.843 0.369", "Zn 8.023 10.366 6.763", "Zn 1.956 1.045 11.246", "Zn 9.530 8.007 7.311", "Zn 1.862 9.439 0.455", "Zn 4.821 0.188 10.674", "Zn 4.264 10.529 5.773", "Zn 4.713 4.586 1.929", "Zn 2.670 2.764 8.707", "Zn 10.747 11.118 7.997", "Zn 10.227 6.038 10.116", "Zn 9.101 1.034 1.217", "Zn 7.520 5.442 11.669", "Zn 0.178 0.477 8.346", "Zn 0.897 10.902 6.539", "Zn 5.927 8.027 6.842", "Zn 11.987 5.403 2.462", "Zn 5.085 12.273 3.333", "Zn 7.070 8.564 12.357", "Zn 1.981 6.989 2.103", "Zn 7.830 4.168 8.883", "Zn 3.084 12.291 8.258", "Zn 6.576 11.827 0.447", "Zn 6.344 12.611 5.980", "Zn 5.814 10.818 8.521", "Zn 7.596 2.902 6.190", "Zn 12.076 8.653 1.418", "Zn 7.759 5.909 5.459", "Zn 9.612 0.483 5.647", "Zn 10.885 5.357 6.145", "Zn 0.032 2.431 1.097", "Zn 7.548 4.146 1.414", "O 12.209 0.745 1.808", "O 12.710 11.237 8.202", "O 1.266 3.821 5.655", "O 6.004 9.560 9.973", "O 3.134 10.337 1.557", "O 1.788 12.754 3.551", "O 7.802 11.303 8.493", "O 9.284 11.984 1.695", "O 5.029 0.670 4.855", "O 4.214 3.019 0.471", "O 0.864 3.466 8.440", "O 3.164 7.642 11.206", "O 3.404 4.611 8.194", "O 3.494 2.041 10.393", "O 1.305 5.205 11.130", "O 5.968 10.762 6.595", "O 9.147 2.912 1.819", "O 7.191 0.900 0.444", "O 2.320 10.496 11.715", "O 5.154 6.896 8.546", "O 4.901 12.484 8.806", "O 8.971 5.259 0.191", "O 0.401 10.288 1.802", "O 2.247 8.296 3.583", "O 2.540 6.552 5.885", "O 11.871 4.091 1.083", "O 10.378 10.805 9.919", "O 8.741 12.753 10.597", "O 10.856 5.018 4.100", "O 7.063 3.570 12.102", "O 6.147 5.649 1.132", "O 4.048 10.700 3.904", "O 12.566 6.273 6.675", "O 6.357 6.948 11.398", "O 0.954 2.596 11.995", "O 10.938 9.542 0.065", "O 12.512 11.928 11.448", "O 8.782 2.107 4.946", "O 5.131 8.800 0.223", "O 0.884 5.883 3.324", "O 2.748 11.608 6.435", "O 3.000 9.974 9.041", "O 0.968 8.896 6.733", "O 1.765 6.890 8.689", "O 11.815 1.559 9.570", "O 3.391 1.509 7.418", "O 7.070 1.214 7.195", "O 1.725 0.003 9.586", "O 8.724 2.501 9.378", "O 11.237 6.956 11.572", "O 8.156 6.105 3.558", "O 5.864 3.770 9.068", "O 9.445 9.529 3.321", "O 10.552 12.105 4.345", "O 5.412 7.794 3.132", "O 5.843 6.362 5.774", "O 10.898 4.190 10.523", "O 11.731 8.178 4.396", "O 6.118 3.155 2.596", "O 4.250 8.622 6.145", "O 5.535 3.202 6.271", "O 10.032 9.860 6.649", "O 7.691 4.651 6.986", "O 3.054 2.290 4.046", "O 0.939 7.786 0.599", "O 9.530 6.750 5.882", "O 4.459 0.387 1.740", "O 11.049 7.083 1.937", "O 4.022 4.889 3.783", "O 3.158 5.806 1.118", "O 4.086 4.994 11.387", "O 8.062 11.891 5.395", "O 6.169 1.489 10.350", "O 10.222 0.197 7.467", "O 8.318 5.789 9.818", "O 10.896 3.664 7.119", "O 0.248 10.909 4.697", "O 8.283 8.003 1.049", "O 1.704 3.230 1.856", "O 6.489 11.125 2.407", "O 10.019 1.671 12.239", "O 0.633 0.806 6.411", "O 1.985 0.298 0.345", "O 11.754 2.114 4.360", "O 8.636 8.588 10.679", "O 4.971 11.588 11.946", "O 10.691 7.569 8.826", "O 7.619 8.438 7.600", "O 7.730 10.478 12.460", "O 0.137 8.794 10.145"], "greatest_shear_stress_from_being_held_cubic_GPa": 1.3}, "network_in_r²SCAN": {"percent_of_atoms_by_their_number_of_bonds": {"In": {"4": 6, "5": 47, "6": 47}, "Zn": {"4": 83, "5": 17}, "O": {"3": 17, "4": 83}}, "bonds'_quartiles_Å": {"In–O": [2.11, 2.163, 2.237], "Zn–O": [1.944, 1.98, 2.038]}, "percent_of_linked_polyhedra_that_share": {"a corner": 80, "an edge": 20, "a face": 0}, "radius_of_a_cell's_widest_void_to_the_nuclei_Å": 2.6, "Bragg_strength": 0.19, "percent_of_crystal-like_atoms": 4, "mean_Bader_charges_e": {"In": 1.91, "Zn": 1.29, "O": -1.28}}, "edge_states_in_HSE06": {"highest_filled": {"atoms_that_it_is_spread_over": 13, "percent_on": {"In": 2, "Zn": 18, "O": 80}}, "lowest_empty": {"atoms_that_it_is_spread_over": 147, "percent_on": {"In": 31, "Zn": 20, "O": 49}}}, "warnings_on_these_values": ["permittivities: soft_polar_mode"], "values": {"gap, in eV": {"r²SCAN": 0.89, "TASK": 1.74, "HSE06": 2.0, "HISS": 2.89, "DD-PBE0": 2.66, "DD-RSH-CAM": 3.53, "G₀W₀ on r²SCAN": 2.32}, "valence edge against a reference at the O atoms, in eV": {"r²SCAN": -10.14, "TASK": -10.63, "HSE06": -11.0, "HISS": -12.01, "DD-PBE0": -11.39, "DD-RSH-CAM": -12.3}, "conduction edge against a reference at the O atoms, in eV": {"r²SCAN": -9.25, "TASK": -8.89, "HSE06": -9.0, "HISS": -9.13, "DD-PBE0": -8.72, "DD-RSH-CAM": -8.77}, "electron's effective mass, in m₀": {"r²SCAN": 0.191, "TASK": 0.25, "HSE06": 0.228}, "optical permittivity ε∞": {"r²SCAN": 4.54, "DD-PBE0": 4.03}, "ions' part of the static permittivity": {"r²SCAN": 10.4}, "density, in g/cm³": {"r²SCAN": 6.32}, "mean In–O bond, in Å": {"r²SCAN": 2.181}, "mean Zn–O bond, in Å": {"r²SCAN": 2.002}, "mean number of bonds of In": {"r²SCAN": 5.42}, "mean number of bonds of Zn": {"r²SCAN": 4.17}, "mean number of bonds of O": {"r²SCAN": 3.83}}, "ageing_in_r²SCAN": {"trials": 342, "of_which_lowered_the_cell": 0, "lower_forms_taken": 0, "each_cell's_fall_in_energy_eV": [0.0], "like_trials_afterwards_at_random_sites": 24, "falls_of_over_0.04_eV_in_those": []}, "note_on_the_runs": "A run of the ageing, or of its test, holds dozens to hundreds of relaxations, of which only the longest gives the steps and atoms below. A figure in a warning there is one run's.", "run_times": ["anneals by molecular dynamics, and relaxations with a learned potential, and not DFT, 7 runs (162 atoms): 130 to 1,187 s each on one shared H100.", "r²SCAN relaxation of the atoms and the volume, in our DFT code (162 atoms): 39 s on 16 vCPUs (AMD EPYC).", "r²SCAN relaxations that age the cell, in our DFT code, 2 runs (163 atoms): 66 to 1,215 s each on one H200.", "permittivities by perturbation theory, in r²SCAN and then DD-PBE0, in our DFT code (162 atoms): 158 s on one H200.", "single points in r²SCAN, TASK, HSE06, HISS, DD-PBE0, DD-RSH-CAM, with the search for lower states, in our DFT code (162 atoms): 240 s on one H200.", "G₀W₀ on r²SCAN, in our DFT code (162 atoms): 38 s on one H200.", "effective masses by perturbation theory, in r²SCAN, TASK and HSE06, in our DFT code (162 atoms): 21 s on one H200.", "r²SCAN relaxations that test the cell's ageing, in our DFT code (161 atoms): 85 s on one H200."]}